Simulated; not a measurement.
{"formula": "Li4Zn(NH2)6", "space_group": "C222_1", "property": "orbital make-up of the electronic states", "method": {"name": "r²SCAN, with Löwdin's projections of the states", "program": "our DFT code", "known_error": "In our tests on 61 crystals, our DFT code and VASP agreed within 0.05 eV on a centre and 1 point on a share nine times in ten, but another choice of orbitals often changes a share by 10 to 60% of itself, and typically moves a centre by 0.1 eV, or by 0.3 for an early metal's d and 0.7 for a metal's p."}, "notes": ["Our DFT code projects the states on free atoms' orbitals, made orthogonal by Löwdin's method, and our own script averages over energy, so counts and shares are approximate.", "A shell's centre is the mean energy of the middle 80% of its filled states, over all its element's atoms, and its marks are the means around their 10% and 90% points. Its count includes its share of the bonds, so a formally empty shell has one too.", "What a shell has below the lowest energy that is counted, as in the 2s bands of N, O and F, is left out, so its count can be short.", "In our tests against measurement (in arXiv:1505.05245 and arXiv:2007.11150), r²SCAN put the d states of Zn and Cd 1.6 to 3.2 eV too high.", "Energies are from the valence-band top, and states are counted down to −12 eV, or −17 for Zn 3d. A shell may have gaps between its marks, so its centre is a mean and needn't be a level. Weight in a distant band can pull a mark far out, and the centre too.", "The shares of the highest filled and the lowest empty state are means over any states that are degenerate with them. Those within 0.3 eV can differ, since a flatter band nearby can outweigh that state.", "The remaining notes are on the crystal's structure and ground state.", "The gap in r²SCAN is typically 20 to 30% too narrow, by our tests."], "caution": "Some of these results are doubtful; see the notes after them.", "structure": {"cell": {"a": 4.896, "b": 15.46, "c": 9.91}, "sites": [["Li", "4a", 0.0034, 0, 0], ["Li", "4b", 0, 0.3418, 0.25], ["Li", "4b", 0, 0.8409, 0.25], ["Li", "4b", 0, 0.9978, 0.25], ["Zn", "4b", 0, 0.1699, 0.25], ["N", "8c", 0.2028, 0.0867, 0.3738], ["N", "8c", 0.2387, 0.0812, 0.8683], ["N", "8c", 0.2492, 0.2529, 0.148], ["H", "8c", 0.0745, 0.2814, 0.6365], ["H", "8c", 0.0862, 0.4533, 0.3835], ["H", "8c", 0.0981, 0.4205, 0.8466], ["H", "8c", 0.1783, 0.2584, 0.0518], ["H", "8c", 0.2181, 0.1185, 0.4636], ["H", "8c", 0.2323, 0.1198, 0.9519]], "relaxed_in": "r²SCAN", "starting_structure": "a calculated one from the Materials Project"}, "values": {"filled_shells": {"Zn 3d": {"electrons_per_atom": 10.0, "centre_eV": -4.54, "lower_mark_eV": -5.3, "upper_mark_eV": -2.5}, "N 2p": {"electrons_per_atom": 4.6, "centre_eV": -3.04, "lower_mark_eV": -6.3, "upper_mark_eV": -0.4}, "H 1s": {"electrons_per_atom": 0.4, "centre_eV": -5.75, "lower_mark_eV": -6.8, "upper_mark_eV": -3.3}}, "shares_within_0.3_eV_of_the_valence_band_top_percent": {"N 2p": 90, "Zn 3d": 6, "the rest": 4}, "shares_within_0.3_eV_of_the_conduction_band_bottom_percent": {"H 1s": 21, "N 2p": 6, "the rest": 73}, "shares_of_the_highest_filled_state_percent": {"N 2p": 91, "Zn 3d": 6, "the rest": 3}, "shares_of_the_lowest_empty_state_percent": {"H 1s": 20, "N 2p": 4, "the rest": 76}}, "ground_state": {"method": "r²SCAN", "program": "our DFT code", "energy_above_hull_meV_per_atom": 0, "magnetic_order": "none"}, "notes_on_the_results": {"notes": ["The rest of the states lies in shells that aren't named, such as most elements' outer s, or in no orbital, as between the atoms. At the conduction-band bottom it is so large that the named shells are a poor description. Most metals' empty p shells aren't projected on, so their neighbours' counts and shares take in part of that weight."]}, "run_times": {"this_property": ["Our DFT code, r²SCAN single point with density of states (46 atoms, 108 k-points, 864-point k-mesh for the density of states): 1.8 min on 16 vCPUs (AMD EPYC)."]}}